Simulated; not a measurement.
{"formula": "Pd6AuSn", "space_group": "C2/m", "property": "Mössbauer parameters", "of": {"nucleus": "197Au"}, "method": {"name": "r²SCAN", "program": "dft", "known_error": "Those of linear gold(I) were 11 to 38% too small, and those of square-planar gold(III) up to 1.9 mm/s off, most of all where the measured one is near zero."}, "notes": ["Spin–orbit coupling is left out, which can move the gradients at and beside Au and Sn. In our tests it moved some heavy elements' by next to nothing, and Bi's in Bi₂Se₃ by over half."], "caution": "The crystal's structure or ground state is in some doubt; see the notes after the results.", "structure": {"cell": {"a": 8.742, "b": 4.05, "c": 8.013, "beta": 117.35}, "sites": [["Pd", "4i", 0.2472, 0, 0.8724], ["Pd", "4i", 0.2515, 0, 0.3756], ["Pd", "4i", 0.5007, 0, 0.2495], ["Au", "2a", 0, 0, 0], ["Sn", "2c", 0, 0, 0.5]], "relaxed_in": "r²SCAN", "starting_structure": "a guess, made by putting other elements into another crystal's structure, and relaxing or resizing it with learned potentials"}, "values": {"sites": {"Au": {"isomer_shift_mm_per_s": null, "quadrupole_splitting_mm_per_s": -0.06, "Vzz_1e21_V_per_m2": -0.53, "asymmetry": 0.56, "Vzz_axis": "at 27° to its shortest bond (to Pd)"}}}, "ground_state": {"method": "r²SCAN", "program": "dft", "energy_above_hull_meV_per_atom": 0, "magnetic_order": "none"}, "notes_on_the_results": {"notes": ["The parameters are for atoms at rest. Velocities are for the γ ray of 77.3 keV. The splitting has the sign of eQVzz, for the ground level's tabulated quadrupole moment Q of +547 mb (Stone, IAEA, INDC(NDS)-0833, 2021).", "At Au the isomer shift comes out as +1.26 mm/s.", "By Löwdin's projections in the DFT code, Au's d orbitals hold 9.70 electrons, and dxy + dx²−y² − (dxz + dyz)/2 − dz² is 0.00, with z along the axis of Vzz. These counts move charge from anions to cations, so they compare only between sites with like neighbours, and to about 0.03 electron. A positive imbalance makes Vzz more positive, but uneven p orbitals, which aren't counted, often outweigh it.", "The isomer shift is against a source in Pt, from the density at the nucleus by a straight line that is fitted to the measured shifts of 12 sites. It misses those by nearly a fifth of their range, so the shift isn't given as a value.", "The remaining notes are on the crystal's structure and ground state.", "Learned potentials relaxed some other structures of this formula and put them higher, and DFT didn't calculate them, so one may still be lower."]}, "run_times": {"this_property": ["r²SCAN single point with electric field gradients (8 atoms, 3,200 k-points): 84 s on 16 vCPUs (Intel Xeon).", "r²SCAN single point with electric field gradients on a coarser k-mesh as a check (8 atoms, 1,728 k-points): 1.8 min on 4 vCPUs (Intel Xeon).", "r²SCAN single point (8 atoms, 720 k-points): 17 s on 16 vCPUs (AMD EPYC).", "Together these used 34 vCPU-minutes."]}}